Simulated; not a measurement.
{"series": "Single H atoms in oxygen vacancies in amorphous Sn–Zn oxides", "what_changes": "Zn's share of the cations, with the O that keeps every cation fully oxidised, and the cells' size and rate of cooling where the members' names differ in them. Size alone can do as much as a cation, since In-rich cells of 60 metal atoms quenched 2 to 3% denser than those of 72. Films of In, Ga and Zn alone, but for In₂O₃ in its smaller cells, were quenched by another version of the learned potential", "about": "These values are gathered from the members' own records, and the series may have further members that aren't given here. A pair of members is compared in the methods that have both. The methods disagree on it if two put it in opposite orders, each by more than any stated margin, and it's otherwise too close to tell if one is within that margin. Signs are counted likewise. A percentage is null where the mean size is within the margin. Agreement between methods doesn't show that they're right.", "quantities": [{"quantity": "the share of sites that aren't at charge +1 with the Fermi level at the conduction edge, before any hop, in %", "methods_and_checks": ["Plane-wave PAW DFT, in periodic amorphous cells of 52 to 72 metal atoms that a learned potential quenched and r²SCAN relaxed. r²SCAN found the structures, and the hybrids are single points there. DD-PBE0 has 1/ε∞ of exact exchange, and HISS is a double range-separated hybrid. \"HSE06, relaxed\" is no single point, but has each structure converged again in HSE06. At each charge DFT relaxed starting structures about the site, and for a full shell that stayed there a learned potential proposed more. The lowest form at the site was taken, which needn't be the lowest in the cell. Where hops were searched, it then settled, step by step, into any lower minimum that it reaches with its electrons kept, either over less than 0.2 eV or, if that minimum is no hop away, by a way no higher than its lowest hop. Values are for the settled form unless they say otherwise. Only forms with the H on metal were searched, and a hydroxyl beside trapped electrons may lie lower, as one did by 1.1 eV in r²SCAN in a cell of amorphous SnO₂. Further electrons count as the defect's if a metal within 4.2 Å of the H has a good share of them, so their trap may be a new bond beside it. Some starts at −1 moved metals, an O or the H by 1 to 3 Å to make room for one, and how fast such a form arises is unknown. The learned potential followed up only the first round of those starts, and only where that gave a new or lower form. A formation energy has the Fermi level at the conduction edge, counts O from ½O₂ and H from ½H₂ at rest, and has Kumagai and Oba's correction for a charge's images. A level (q/q′) is the Fermi level at which those charges tie. Levels are counted from the same method's conduction edge in the perfect cell, with its atoms at rest, so a negative one is in the gap and a positive one in the band. A site that traps nothing in r²SCAN counts as a donor in the hybrids too, in which no search was made. A random sample of defects was repeated, across some tens of amorphous oxides of In or Sn with various other cations. From each method's conduction edge, 136 levels lay on average 0.53 eV higher in r²SCAN than in the RPA with G₀W₀'s edge, and 0.38 higher in HSE06 (20 and 14% of G₀W₀'s gap). DD-PBE0's and HISS's differed from the RPA's by 2 and 4% of it (root mean squares), though their gaps are 19 and 23% wider. None of those was a one-electron level, or that of a hydroxyl's own search. Shallow forms may ionise in a larger cell. Nothing that this method gives for defects in this film has been checked against measurements. Against six measured amorphous oxides with Sn or Mg, HSE06's gaps were on average 31% too narrow, and HISS's and DD-PBE0's 12 and 15% off (root mean squares). What follows is of the same method in oxides of In, Ga and Zn alone. We found no measured thermodynamic level or formation energy of this defect in an amorphous film, so those and their trends with composition are unchecked. In crystalline ZnO, r²SCAN makes H on an O site a shallow donor, as is observed. Five of hydrogen's harmonic wavenumbers in crystalline ZnO and In₂O₃ were 5.3% from measured ones in r²SCAN (root mean square, with the stretches' anharmonicity taken out), which just misses our bar of 5%. This defect's two were 8% low and 5% high. HSE06's gap of amorphous InGaZnO₄ is 21% under measured ones, and DD-PBE0's and HISS's are 8 to 9% over."], "members": [{"member": "SnO₂, in cells of 156 atoms, cooled at 30 K/ps", "note": "Of 12 sites.", "r²SCAN": 0.0, "HSE06": 0.0, "DD-PBE0": 0.0, "HISS": 0.0}, {"member": "Sn:Zn = 2:1, in cells of 152 atoms, cooled at 30 K/ps", "note": "Of 6 sites.", "r²SCAN": 0.0, "HSE06": 0.0, "DD-PBE0": 17.0, "HISS": 17.0}, {"member": "Sn:Zn = 1:1, in cells of 155 atoms, cooled at 30 K/ps", "note": "Of 12 sites.", "r²SCAN": 8.0, "HSE06": 17.0, "DD-PBE0": 33.0, "HISS": 42.0}, {"member": "Sn:Zn = 1:2, in cells of 154 atoms, cooled at 30 K/ps", "note": "Of 12 sites.", "r²SCAN": 0.0, "HSE06": 8.0, "DD-PBE0": 33.0, "HISS": 33.0}], "agreement": {"margin": 29.0, "all methods": {"on_each_member's_sign": {"agree": 0, "disagree": 0, "too_close_to_tell": 4}, "on_each_pair's_order": {"agree": 0, "disagree": 0, "too_close_to_tell": 6}}, "HSE06 against r²SCAN": {"on_each_member's_sign": {"agree": 0, "disagree": 0, "too_close_to_tell": 4}, "on_each_pair's_order": {"agree": 0, "disagree": 0, "too_close_to_tell": 6}, "mean_difference": 4.25, "mean_absolute_difference_as_percent_of_the_mean_size": null, "mean_absolute_difference_in_changes_between_members_as_percent_of_their_mean_size": null}, "DD-PBE0 against r²SCAN": {"on_each_member's_sign": {"agree": 0, "disagree": 0, "too_close_to_tell": 4}, "on_each_pair's_order": {"agree": 0, "disagree": 0, "too_close_to_tell": 6}, "mean_difference": 18.8, "mean_absolute_difference_as_percent_of_the_mean_size": null, "mean_absolute_difference_in_changes_between_members_as_percent_of_their_mean_size": null}, "HISS against r²SCAN": {"on_each_member's_sign": {"agree": 0, "disagree": 0, "too_close_to_tell": 4}, "on_each_pair's_order": {"agree": 0, "disagree": 0, "too_close_to_tell": 6}, "mean_difference": 21.0, "mean_absolute_difference_as_percent_of_the_mean_size": null, "mean_absolute_difference_in_changes_between_members_as_percent_of_their_mean_size": null}}}, {"quantity": "the mean over sites of the level (+1/−1) from the conduction edge, in eV", "methods_and_checks": ["Plane-wave PAW DFT, in periodic amorphous cells of 52 to 72 metal atoms that a learned potential quenched and r²SCAN relaxed. r²SCAN found the structures, and the hybrids are single points there. DD-PBE0 has 1/ε∞ of exact exchange, and HISS is a double range-separated hybrid. \"HSE06, relaxed\" is no single point, but has each structure converged again in HSE06. At each charge DFT relaxed starting structures about the site, and for a full shell that stayed there a learned potential proposed more. The lowest form at the site was taken, which needn't be the lowest in the cell. Where hops were searched, it then settled, step by step, into any lower minimum that it reaches with its electrons kept, either over less than 0.2 eV or, if that minimum is no hop away, by a way no higher than its lowest hop. Values are for the settled form unless they say otherwise. Only forms with the H on metal were searched, and a hydroxyl beside trapped electrons may lie lower, as one did by 1.1 eV in r²SCAN in a cell of amorphous SnO₂. Further electrons count as the defect's if a metal within 4.2 Å of the H has a good share of them, so their trap may be a new bond beside it. Some starts at −1 moved metals, an O or the H by 1 to 3 Å to make room for one, and how fast such a form arises is unknown. The learned potential followed up only the first round of those starts, and only where that gave a new or lower form. A formation energy has the Fermi level at the conduction edge, counts O from ½O₂ and H from ½H₂ at rest, and has Kumagai and Oba's correction for a charge's images. A level (q/q′) is the Fermi level at which those charges tie. Levels are counted from the same method's conduction edge in the perfect cell, with its atoms at rest, so a negative one is in the gap and a positive one in the band. A site that has no such form, as one that traps nothing, has no value. Two sites of a cell that give the same values, as where they lead to one form, count once. The methods share their sites, so they can agree on a difference that is only the sites' scatter, and the margin is only about one standard error of a difference. A random sample of defects was repeated, across some tens of amorphous oxides of In or Sn with various other cations. From each method's conduction edge, 136 levels lay on average 0.53 eV higher in r²SCAN than in the RPA with G₀W₀'s edge, and 0.38 higher in HSE06 (20 and 14% of G₀W₀'s gap). DD-PBE0's and HISS's differed from the RPA's by 2 and 4% of it (root mean squares), though their gaps are 19 and 23% wider. None of those was a one-electron level, or that of a hydroxyl's own search. Shallow forms may ionise in a larger cell. Nothing that this method gives for defects in this film has been checked against measurements. Against six measured amorphous oxides with Sn or Mg, HSE06's gaps were on average 31% too narrow, and HISS's and DD-PBE0's 12 and 15% off (root mean squares). What follows is of the same method in oxides of In, Ga and Zn alone. We found no measured thermodynamic level or formation energy of this defect in an amorphous film, so those and their trends with composition are unchecked. In crystalline ZnO, r²SCAN makes H on an O site a shallow donor, as is observed. Five of hydrogen's harmonic wavenumbers in crystalline ZnO and In₂O₃ were 5.3% from measured ones in r²SCAN (root mean square, with the stretches' anharmonicity taken out), which just misses our bar of 5%. This defect's two were 8% low and 5% high. HSE06's gap of amorphous InGaZnO₄ is 21% under measured ones, and DD-PBE0's and HISS's are 8 to 9% over."], "members": [{"member": "SnO₂, in cells of 156 atoms, cooled at 30 K/ps", "note": "Over 12 of 12 sites, with a standard error of about 0.14. At 3 of the film's sites the form at charge −1 lies over 1 eV above another trap that its search found, and such sites raise the mean. At 6 of those 12 sites it rests on a form that is shallow in r²SCAN, with a filled level over the conduction edge or within 0.3 eV of it, and half or more of such forms ionised in a larger cell of an In–Ga–Zn oxide."}, {"member": "Sn:Zn = 2:1, in cells of 152 atoms, cooled at 30 K/ps", "note": "Over 6 of 6 sites, with a standard error of about 0.16. At 1 of the film's sites the form at charge −1 lies over 1 eV above another trap that its search found, and such sites raise the mean. At 2 of those 6 sites it rests on a form that is shallow in r²SCAN, with a filled level over the conduction edge or within 0.3 eV of it, and half or more of such forms ionised in a larger cell of an In–Ga–Zn oxide.", "r²SCAN": 0.8, "HSE06": 0.65, "DD-PBE0": 0.31, "HISS": 0.34}, {"member": "Sn:Zn = 1:1, in cells of 155 atoms, cooled at 30 K/ps", "note": "Over 11 of 12 sites, with a standard error of about 0.10. At 5 of those 11 sites it rests on a form that is shallow in r²SCAN, with a filled level over the conduction edge or within 0.3 eV of it, and half or more of such forms ionised in a larger cell of an In–Ga–Zn oxide.", "r²SCAN": 0.6, "HSE06": 0.44, "DD-PBE0": 0.09, "HISS": 0.12, "HSE06, relaxed": 0.38}, {"member": "Sn:Zn = 1:2, in cells of 154 atoms, cooled at 30 K/ps", "note": "Over 11 of 12 sites, with a standard error of about 0.08. At 3 of those 11 sites it rests on a form that is shallow in r²SCAN, with a filled level over the conduction edge or within 0.3 eV of it, and half or more of such forms ionised in a larger cell of an In–Ga–Zn oxide.", "r²SCAN": 0.65, "HSE06": 0.44, "DD-PBE0": 0.06, "HISS": 0.12, "HSE06, relaxed": 0.39}]}, {"quantity": "the mean over sites of the level (+1/−1) from the conduction edge once each charge has made the most downhill of its lowest few hops, if any, in eV", "methods_and_checks": ["Plane-wave PAW DFT, in periodic amorphous cells of 52 to 72 metal atoms that a learned potential quenched and r²SCAN relaxed. r²SCAN found the structures, and the hybrids are single points there. DD-PBE0 has 1/ε∞ of exact exchange, and HISS is a double range-separated hybrid. \"HSE06, relaxed\" is no single point, but has each structure converged again in HSE06. At each charge DFT relaxed starting structures about the site, and for a full shell that stayed there a learned potential proposed more. The lowest form at the site was taken, which needn't be the lowest in the cell. Where hops were searched, it then settled, step by step, into any lower minimum that it reaches with its electrons kept, either over less than 0.2 eV or, if that minimum is no hop away, by a way no higher than its lowest hop. Values are for the settled form unless they say otherwise. Only forms with the H on metal were searched, and a hydroxyl beside trapped electrons may lie lower, as one did by 1.1 eV in r²SCAN in a cell of amorphous SnO₂. Further electrons count as the defect's if a metal within 4.2 Å of the H has a good share of them, so their trap may be a new bond beside it. Some starts at −1 moved metals, an O or the H by 1 to 3 Å to make room for one, and how fast such a form arises is unknown. The learned potential followed up only the first round of those starts, and only where that gave a new or lower form. A formation energy has the Fermi level at the conduction edge, counts O from ½O₂ and H from ½H₂ at rest, and has Kumagai and Oba's correction for a charge's images. A level (q/q′) is the Fermi level at which those charges tie. Levels are counted from the same method's conduction edge in the perfect cell, with its atoms at rest, so a negative one is in the gap and a positive one in the band. A site that has no such form, as one that traps nothing, has no value. Two sites of a cell that give the same values, as where they lead to one form, count once. The methods share their sites, so they can agree on a difference that is only the sites' scatter, and the margin is only about one standard error of a difference. A random sample of defects was repeated, across some tens of amorphous oxides of In or Sn with various other cations. From each method's conduction edge, 136 levels lay on average 0.53 eV higher in r²SCAN than in the RPA with G₀W₀'s edge, and 0.38 higher in HSE06 (20 and 14% of G₀W₀'s gap). DD-PBE0's and HISS's differed from the RPA's by 2 and 4% of it (root mean squares), though their gaps are 19 and 23% wider. None of those was a one-electron level, or that of a hydroxyl's own search. Shallow forms may ionise in a larger cell. Nothing that this method gives for defects in this film has been checked against measurements. Against six measured amorphous oxides with Sn or Mg, HSE06's gaps were on average 31% too narrow, and HISS's and DD-PBE0's 12 and 15% off (root mean squares). What follows is of the same method in oxides of In, Ga and Zn alone. We found no measured thermodynamic level or formation energy of this defect in an amorphous film, so those and their trends with composition are unchecked. In crystalline ZnO, r²SCAN makes H on an O site a shallow donor, as is observed. Five of hydrogen's harmonic wavenumbers in crystalline ZnO and In₂O₃ were 5.3% from measured ones in r²SCAN (root mean square, with the stretches' anharmonicity taken out), which just misses our bar of 5%. This defect's two were 8% low and 5% high. HSE06's gap of amorphous InGaZnO₄ is 21% under measured ones, and DD-PBE0's and HISS's are 8 to 9% over."], "members": [{"member": "SnO₂, in cells of 156 atoms, cooled at 30 K/ps", "note": "Over 10 of 12 sites, with a standard error of about 0.13. At 3 of the film's sites the form at charge −1 lies over 1 eV above another trap that its search found, and such sites raise the mean. At 6 of those 10 sites it rests on a form that is shallow in r²SCAN, with a filled level over the conduction edge or within 0.3 eV of it, and half or more of such forms ionised in a larger cell of an In–Ga–Zn oxide.", "DD-PBE0": 0.9}, {"member": "Sn:Zn = 2:1, in cells of 152 atoms, cooled at 30 K/ps", "note": "Over 6 of 6 sites, with a standard error of about 0.15. At 1 of the film's sites the form at charge −1 lies over 1 eV above another trap that its search found, and such sites raise the mean. At 2 of those 6 sites it rests on a form that is shallow in r²SCAN, with a filled level over the conduction edge or within 0.3 eV of it, and half or more of such forms ionised in a larger cell of an In–Ga–Zn oxide.", "r²SCAN": 1.01, "HSE06": 0.87, "DD-PBE0": 0.52, "HISS": 0.53, "HSE06, relaxed": 0.8}, {"member": "Sn:Zn = 1:1, in cells of 155 atoms, cooled at 30 K/ps", "note": "Over 12 of 12 sites, with a standard error of about 0.07. At 5 of those 12 sites it rests on a form that is shallow in r²SCAN, with a filled level over the conduction edge or within 0.3 eV of it, and half or more of such forms ionised in a larger cell of an In–Ga–Zn oxide.", "r²SCAN": 0.85, "HSE06": 0.72, "DD-PBE0": 0.36, "HISS": 0.36, "HSE06, relaxed": 0.66}, {"member": "Sn:Zn = 1:2, in cells of 154 atoms, cooled at 30 K/ps", "note": "Over 11 of 12 sites, with a standard error of about 0.08. At 3 of those 11 sites it rests on a form that is shallow in r²SCAN, with a filled level over the conduction edge or within 0.3 eV of it, and half or more of such forms ionised in a larger cell of an In–Ga–Zn oxide.", "r²SCAN": 0.76, "HSE06": 0.56, "DD-PBE0": 0.18, "HISS": 0.2, "HSE06, relaxed": 0.51}]}, {"quantity": "the mean over sites of the formation energy at charge +1, in eV", "methods_and_checks": ["Plane-wave PAW DFT, in periodic amorphous cells of 52 to 72 metal atoms that a learned potential quenched and r²SCAN relaxed. r²SCAN found the structures, and the hybrids are single points there. DD-PBE0 has 1/ε∞ of exact exchange, and HISS is a double range-separated hybrid. \"HSE06, relaxed\" is no single point, but has each structure converged again in HSE06. At each charge DFT relaxed starting structures about the site, and for a full shell that stayed there a learned potential proposed more. The lowest form at the site was taken, which needn't be the lowest in the cell. Where hops were searched, it then settled, step by step, into any lower minimum that it reaches with its electrons kept, either over less than 0.2 eV or, if that minimum is no hop away, by a way no higher than its lowest hop. Values are for the settled form unless they say otherwise. Only forms with the H on metal were searched, and a hydroxyl beside trapped electrons may lie lower, as one did by 1.1 eV in r²SCAN in a cell of amorphous SnO₂. Further electrons count as the defect's if a metal within 4.2 Å of the H has a good share of them, so their trap may be a new bond beside it. Some starts at −1 moved metals, an O or the H by 1 to 3 Å to make room for one, and how fast such a form arises is unknown. The learned potential followed up only the first round of those starts, and only where that gave a new or lower form. A formation energy has the Fermi level at the conduction edge, counts O from ½O₂ and H from ½H₂ at rest, and has Kumagai and Oba's correction for a charge's images. A level (q/q′) is the Fermi level at which those charges tie. Levels are counted from the same method's conduction edge in the perfect cell, with its atoms at rest, so a negative one is in the gap and a positive one in the band. A site that has no such form, as one that traps nothing, has no value. Two sites of a cell that give the same values, as where they lead to one form, count once. The methods share their sites, so they can agree on a difference that is only the sites' scatter, and the margin is only about one standard error of a difference. A random sample of defects was repeated, across some tens of amorphous oxides of In or Sn with various other cations. From each method's conduction edge, 136 levels lay on average 0.53 eV higher in r²SCAN than in the RPA with G₀W₀'s edge, and 0.38 higher in HSE06 (20 and 14% of G₀W₀'s gap). DD-PBE0's and HISS's differed from the RPA's by 2 and 4% of it (root mean squares), though their gaps are 19 and 23% wider. None of those was a one-electron level, or that of a hydroxyl's own search. Shallow forms may ionise in a larger cell. Nothing that this method gives for defects in this film has been checked against measurements. Against six measured amorphous oxides with Sn or Mg, HSE06's gaps were on average 31% too narrow, and HISS's and DD-PBE0's 12 and 15% off (root mean squares). What follows is of the same method in oxides of In, Ga and Zn alone. We found no measured thermodynamic level or formation energy of this defect in an amorphous film, so those and their trends with composition are unchecked. In crystalline ZnO, r²SCAN makes H on an O site a shallow donor, as is observed. Five of hydrogen's harmonic wavenumbers in crystalline ZnO and In₂O₃ were 5.3% from measured ones in r²SCAN (root mean square, with the stretches' anharmonicity taken out), which just misses our bar of 5%. This defect's two were 8% low and 5% high. HSE06's gap of amorphous InGaZnO₄ is 21% under measured ones, and DD-PBE0's and HISS's are 8 to 9% over."], "members": [{"member": "SnO₂, in cells of 156 atoms, cooled at 30 K/ps", "note": "Over 12 of 12 sites, with a standard error of about 0.12.", "r²SCAN": 2.45, "HSE06": 2.38, "DD-PBE0": 2.74, "HISS": 2.99, "HSE06, relaxed": 2.44}, {"member": "Sn:Zn = 2:1, in cells of 152 atoms, cooled at 30 K/ps", "note": "Over 6 of 6 sites, with a standard error of about 0.17.", "r²SCAN": 2.71, "HSE06": 2.68, "DD-PBE0": 3.05, "HISS": 3.28, "HSE06, relaxed": 2.77}, {"member": "Sn:Zn = 1:1, in cells of 155 atoms, cooled at 30 K/ps", "note": "Over 11 of 12 sites, with a standard error of about 0.16.", "r²SCAN": 2.96, "HSE06": 2.96, "DD-PBE0": 3.34, "HISS": 3.61, "HSE06, relaxed": 3.01}, {"member": "Sn:Zn = 1:2, in cells of 154 atoms, cooled at 30 K/ps", "note": "Over 12 of 12 sites, with a standard error of about 0.08.", "r²SCAN": 3.11, "HSE06": 3.17, "DD-PBE0": 3.58, "HISS": 3.81, "HSE06, relaxed": 3.21}], "agreement": {"margin": 0.24, "all methods": {"on_each_member's_sign": {"agree": 4, "disagree": 0}, "on_each_pair's_order": {"agree": 4, "disagree": 0, "too_close_to_tell": 2}}, "HSE06 against r²SCAN": {"on_each_member's_sign": {"agree": 4, "disagree": 0}, "on_each_pair's_order": {"agree": 5, "disagree": 0, "too_close_to_tell": 1}, "mean_difference": -0.01, "mean_absolute_difference_as_percent_of_the_mean_size": 1.4, "mean_absolute_difference_in_changes_between_members_as_percent_of_their_mean_size": 18.8}, "DD-PBE0 against r²SCAN": {"on_each_member's_sign": {"agree": 4, "disagree": 0}, "on_each_pair's_order": {"agree": 5, "disagree": 0, "too_close_to_tell": 1}, "mean_difference": 0.37, "mean_absolute_difference_as_percent_of_the_mean_size": 13.2, "mean_absolute_difference_in_changes_between_members_as_percent_of_their_mean_size": 26.0}, "HISS against r²SCAN": {"on_each_member's_sign": {"agree": 4, "disagree": 0}, "on_each_pair's_order": {"agree": 5, "disagree": 0, "too_close_to_tell": 1}, "mean_difference": 0.615, "mean_absolute_difference_as_percent_of_the_mean_size": 21.9, "mean_absolute_difference_in_changes_between_members_as_percent_of_their_mean_size": 25.1}, "HSE06, relaxed against r²SCAN": {"on_each_member's_sign": {"agree": 4, "disagree": 0}, "on_each_pair's_order": {"agree": 4, "disagree": 0, "too_close_to_tell": 2}, "mean_difference": 0.05, "mean_absolute_difference_as_percent_of_the_mean_size": 2.0, "mean_absolute_difference_in_changes_between_members_as_percent_of_their_mean_size": 15.2}}}, {"quantity": "the mean over sites of the formation energy at charge −1, in eV", "methods_and_checks": ["Plane-wave PAW DFT, in periodic amorphous cells of 52 to 72 metal atoms that a learned potential quenched and r²SCAN relaxed. r²SCAN found the structures, and the hybrids are single points there. DD-PBE0 has 1/ε∞ of exact exchange, and HISS is a double range-separated hybrid. \"HSE06, relaxed\" is no single point, but has each structure converged again in HSE06. At each charge DFT relaxed starting structures about the site, and for a full shell that stayed there a learned potential proposed more. The lowest form at the site was taken, which needn't be the lowest in the cell. Where hops were searched, it then settled, step by step, into any lower minimum that it reaches with its electrons kept, either over less than 0.2 eV or, if that minimum is no hop away, by a way no higher than its lowest hop. Values are for the settled form unless they say otherwise. Only forms with the H on metal were searched, and a hydroxyl beside trapped electrons may lie lower, as one did by 1.1 eV in r²SCAN in a cell of amorphous SnO₂. Further electrons count as the defect's if a metal within 4.2 Å of the H has a good share of them, so their trap may be a new bond beside it. Some starts at −1 moved metals, an O or the H by 1 to 3 Å to make room for one, and how fast such a form arises is unknown. The learned potential followed up only the first round of those starts, and only where that gave a new or lower form. A formation energy has the Fermi level at the conduction edge, counts O from ½O₂ and H from ½H₂ at rest, and has Kumagai and Oba's correction for a charge's images. A level (q/q′) is the Fermi level at which those charges tie. Levels are counted from the same method's conduction edge in the perfect cell, with its atoms at rest, so a negative one is in the gap and a positive one in the band. A site that has no such form, as one that traps nothing, has no value. Two sites of a cell that give the same values, as where they lead to one form, count once. The methods share their sites, so they can agree on a difference that is only the sites' scatter, and the margin is only about one standard error of a difference. A random sample of defects was repeated, across some tens of amorphous oxides of In or Sn with various other cations. From each method's conduction edge, 136 levels lay on average 0.53 eV higher in r²SCAN than in the RPA with G₀W₀'s edge, and 0.38 higher in HSE06 (20 and 14% of G₀W₀'s gap). DD-PBE0's and HISS's differed from the RPA's by 2 and 4% of it (root mean squares), though their gaps are 19 and 23% wider. None of those was a one-electron level, or that of a hydroxyl's own search. Shallow forms may ionise in a larger cell. Nothing that this method gives for defects in this film has been checked against measurements. Against six measured amorphous oxides with Sn or Mg, HSE06's gaps were on average 31% too narrow, and HISS's and DD-PBE0's 12 and 15% off (root mean squares). What follows is of the same method in oxides of In, Ga and Zn alone. We found no measured thermodynamic level or formation energy of this defect in an amorphous film, so those and their trends with composition are unchecked. In crystalline ZnO, r²SCAN makes H on an O site a shallow donor, as is observed. Five of hydrogen's harmonic wavenumbers in crystalline ZnO and In₂O₃ were 5.3% from measured ones in r²SCAN (root mean square, with the stretches' anharmonicity taken out), which just misses our bar of 5%. This defect's two were 8% low and 5% high. HSE06's gap of amorphous InGaZnO₄ is 21% under measured ones, and DD-PBE0's and HISS's are 8 to 9% over."], "members": [{"member": "SnO₂, in cells of 156 atoms, cooled at 30 K/ps", "note": "Over 12 of 12 sites, with a standard error of about 0.25. At 3 of the film's sites the form at charge −1 lies over 1 eV above another trap that its search found, and such sites raise the mean. At 6 of those 12 sites it rests on a form that is shallow in r²SCAN, with a filled level over the conduction edge or within 0.3 eV of it, and half or more of such forms ionised in a larger cell of an In–Ga–Zn oxide."}, {"member": "Sn:Zn = 2:1, in cells of 152 atoms, cooled at 30 K/ps", "note": "Over 6 of 6 sites, with a standard error of about 0.28. At 1 of the film's sites the form at charge −1 lies over 1 eV above another trap that its search found, and such sites raise the mean. At 2 of those 6 sites it rests on a form that is shallow in r²SCAN, with a filled level over the conduction edge or within 0.3 eV of it, and half or more of such forms ionised in a larger cell of an In–Ga–Zn oxide.", "r²SCAN": 4.31, "HSE06": 3.98, "DD-PBE0": 3.66, "HISS": 3.96, "HSE06, relaxed": 3.91}, {"member": "Sn:Zn = 1:1, in cells of 155 atoms, cooled at 30 K/ps", "note": "Over 12 of 12 sites, with a standard error of about 0.16. At 5 of those 12 sites it rests on a form that is shallow in r²SCAN, with a filled level over the conduction edge or within 0.3 eV of it, and half or more of such forms ionised in a larger cell of an In–Ga–Zn oxide.", "r²SCAN": 4.2, "HSE06": 3.89, "DD-PBE0": 3.56, "HISS": 3.9, "HSE06, relaxed": 3.82}, {"member": "Sn:Zn = 1:2, in cells of 154 atoms, cooled at 30 K/ps", "note": "Over 11 of 12 sites, with a standard error of about 0.13. At 3 of those 11 sites it rests on a form that is shallow in r²SCAN, with a filled level over the conduction edge or within 0.3 eV of it, and half or more of such forms ionised in a larger cell of an In–Ga–Zn oxide.", "r²SCAN": 4.41, "HSE06": 4.04, "DD-PBE0": 3.7, "HISS": 4.03, "HSE06, relaxed": 3.99}]}, {"quantity": "the mean over sites of the trapped electrons' Kohn–Sham level, where it's the highest filled one, at charge −1, from the conduction edge, in eV", "methods_and_checks": ["Plane-wave PAW DFT, in periodic amorphous cells of 52 to 72 metal atoms that a learned potential quenched and r²SCAN relaxed. r²SCAN found the structures, and the hybrids are single points there. DD-PBE0 has 1/ε∞ of exact exchange, and HISS is a double range-separated hybrid. \"HSE06, relaxed\" is no single point, but has each structure converged again in HSE06. At each charge DFT relaxed starting structures about the site, and for a full shell that stayed there a learned potential proposed more. The lowest form at the site was taken, which needn't be the lowest in the cell. Where hops were searched, it then settled, step by step, into any lower minimum that it reaches with its electrons kept, either over less than 0.2 eV or, if that minimum is no hop away, by a way no higher than its lowest hop. Values are for the settled form unless they say otherwise. Only forms with the H on metal were searched, and a hydroxyl beside trapped electrons may lie lower, as one did by 1.1 eV in r²SCAN in a cell of amorphous SnO₂. Further electrons count as the defect's if a metal within 4.2 Å of the H has a good share of them, so their trap may be a new bond beside it. Some starts at −1 moved metals, an O or the H by 1 to 3 Å to make room for one, and how fast such a form arises is unknown. The learned potential followed up only the first round of those starts, and only where that gave a new or lower form. A formation energy has the Fermi level at the conduction edge, counts O from ½O₂ and H from ½H₂ at rest, and has Kumagai and Oba's correction for a charge's images. A level (q/q′) is the Fermi level at which those charges tie. Levels are counted from the same method's conduction edge in the perfect cell, with its atoms at rest, so a negative one is in the gap and a positive one in the band. A site that has no such form, as one that traps nothing, has no value. Two sites of a cell that give the same values, as where they lead to one form, count once. The methods share their sites, so they can agree on a difference that is only the sites' scatter, and the margin is only about one standard error of a difference. A random sample of defects was repeated, across some tens of amorphous oxides of In or Sn with various other cations. From each method's conduction edge, 136 levels lay on average 0.53 eV higher in r²SCAN than in the RPA with G₀W₀'s edge, and 0.38 higher in HSE06 (20 and 14% of G₀W₀'s gap). DD-PBE0's and HISS's differed from the RPA's by 2 and 4% of it (root mean squares), though their gaps are 19 and 23% wider. None of those was a one-electron level, or that of a hydroxyl's own search. Shallow forms may ionise in a larger cell. Nothing that this method gives for defects in this film has been checked against measurements. Against six measured amorphous oxides with Sn or Mg, HSE06's gaps were on average 31% too narrow, and HISS's and DD-PBE0's 12 and 15% off (root mean squares). What follows is of the same method in oxides of In, Ga and Zn alone. We found no measured thermodynamic level or formation energy of this defect in an amorphous film, so those and their trends with composition are unchecked. In crystalline ZnO, r²SCAN makes H on an O site a shallow donor, as is observed. Five of hydrogen's harmonic wavenumbers in crystalline ZnO and In₂O₃ were 5.3% from measured ones in r²SCAN (root mean square, with the stretches' anharmonicity taken out), which just misses our bar of 5%. This defect's two were 8% low and 5% high. HSE06's gap of amorphous InGaZnO₄ is 21% under measured ones, and DD-PBE0's and HISS's are 8 to 9% over."], "members": [{"member": "SnO₂, in cells of 156 atoms, cooled at 30 K/ps", "note": "Over 11 of 12 sites, with a standard error of about 0.14. It leaves out any site whose level is buried in the valence band in one of these methods, and so may be too shallow. At 6 of those 11 sites it rests on a form that is shallow in r²SCAN, with a filled level over the conduction edge or within 0.3 eV of it, and half or more of such forms ionised in a larger cell of an In–Ga–Zn oxide.", "r²SCAN": -0.15, "HSE06": -0.66, "DD-PBE0": -1.38, "HISS": -1.18, "HSE06, relaxed": -0.82}, {"member": "Sn:Zn = 2:1, in cells of 152 atoms, cooled at 30 K/ps", "note": "Over 6 of 6 sites, with a standard error of about 0.19. It leaves out any site whose level is buried in the valence band in one of these methods, and so may be too shallow. At 2 of those 6 sites it rests on a form that is shallow in r²SCAN, with a filled level over the conduction edge or within 0.3 eV of it, and half or more of such forms ionised in a larger cell of an In–Ga–Zn oxide.", "r²SCAN": -0.36, "HSE06": -0.98, "DD-PBE0": -1.73, "HISS": -1.57, "HSE06, relaxed": -1.11}, {"member": "Sn:Zn = 1:1, in cells of 155 atoms, cooled at 30 K/ps", "note": "Over 12 of 12 sites, with a standard error of about 0.14. It leaves out any site whose level is buried in the valence band in one of these methods, and so may be too shallow. At 5 of those 12 sites it rests on a form that is shallow in r²SCAN, with a filled level over the conduction edge or within 0.3 eV of it, and half or more of such forms ionised in a larger cell of an In–Ga–Zn oxide.", "r²SCAN": -0.31, "HSE06": -0.94, "DD-PBE0": -1.7, "HISS": -1.51, "HSE06, relaxed": -1.04}, {"member": "Sn:Zn = 1:2, in cells of 154 atoms, cooled at 30 K/ps", "note": "Over 11 of 12 sites, with a standard error of about 0.14. It leaves out any site whose level is buried in the valence band in one of these methods, and so may be too shallow. At 3 of those 11 sites it rests on a form that is shallow in r²SCAN, with a filled level over the conduction edge or within 0.3 eV of it, and half or more of such forms ionised in a larger cell of an In–Ga–Zn oxide.", "r²SCAN": -0.48, "HSE06": -1.18, "DD-PBE0": -2.0, "HISS": -1.78}]}, {"quantity": "the mean over sites of the energy of filling the same site's vacancy from H₂, from charge 0 to +1, for each H and with electrons at the conduction edge, in eV", "methods_and_checks": ["Plane-wave PAW DFT, in periodic amorphous cells of 52 to 72 metal atoms that a learned potential quenched and r²SCAN relaxed. r²SCAN found the structures, and the hybrids are single points there. DD-PBE0 has 1/ε∞ of exact exchange, and HISS is a double range-separated hybrid. \"HSE06, relaxed\" is no single point, but has each structure converged again in HSE06. At each charge DFT relaxed starting structures about the site, and for a full shell that stayed there a learned potential proposed more. The lowest form at the site was taken, which needn't be the lowest in the cell. Where hops were searched, it then settled, step by step, into any lower minimum that it reaches with its electrons kept, either over less than 0.2 eV or, if that minimum is no hop away, by a way no higher than its lowest hop. Values are for the settled form unless they say otherwise. Only forms with the H on metal were searched, and a hydroxyl beside trapped electrons may lie lower, as one did by 1.1 eV in r²SCAN in a cell of amorphous SnO₂. Further electrons count as the defect's if a metal within 4.2 Å of the H has a good share of them, so their trap may be a new bond beside it. Some starts at −1 moved metals, an O or the H by 1 to 3 Å to make room for one, and how fast such a form arises is unknown. The learned potential followed up only the first round of those starts, and only where that gave a new or lower form. A formation energy has the Fermi level at the conduction edge, counts O from ½O₂ and H from ½H₂ at rest, and has Kumagai and Oba's correction for a charge's images. A level (q/q′) is the Fermi level at which those charges tie. Levels are counted from the same method's conduction edge in the perfect cell, with its atoms at rest, so a negative one is in the gap and a positive one in the band. A site that has no such form, as one that traps nothing, has no value. Two sites of a cell that give the same values, as where they lead to one form, count once. The methods share their sites, so they can agree on a difference that is only the sites' scatter, and the margin is only about one standard error of a difference. A random sample of defects was repeated, across some tens of amorphous oxides of In or Sn with various other cations. From each method's conduction edge, 136 levels lay on average 0.53 eV higher in r²SCAN than in the RPA with G₀W₀'s edge, and 0.38 higher in HSE06 (20 and 14% of G₀W₀'s gap). DD-PBE0's and HISS's differed from the RPA's by 2 and 4% of it (root mean squares), though their gaps are 19 and 23% wider. None of those was a one-electron level, or that of a hydroxyl's own search. Shallow forms may ionise in a larger cell. Nothing that this method gives for defects in this film has been checked against measurements. Against six measured amorphous oxides with Sn or Mg, HSE06's gaps were on average 31% too narrow, and HISS's and DD-PBE0's 12 and 15% off (root mean squares). What follows is of the same method in oxides of In, Ga and Zn alone. We found no measured thermodynamic level or formation energy of this defect in an amorphous film, so those and their trends with composition are unchecked. In crystalline ZnO, r²SCAN makes H on an O site a shallow donor, as is observed. Five of hydrogen's harmonic wavenumbers in crystalline ZnO and In₂O₃ were 5.3% from measured ones in r²SCAN (root mean square, with the stretches' anharmonicity taken out), which just misses our bar of 5%. This defect's two were 8% low and 5% high. HSE06's gap of amorphous InGaZnO₄ is 21% under measured ones, and DD-PBE0's and HISS's are 8 to 9% over."], "members": [{"member": "SnO₂, in cells of 156 atoms, cooled at 30 K/ps", "note": "Over 9 of 12 sites, with a standard error of about 0.30.", "r²SCAN": -0.86, "HSE06": -0.69, "DD-PBE0": -0.38, "HISS": -0.53, "HSE06, relaxed": -0.63}, {"member": "Sn:Zn = 2:1, in cells of 152 atoms, cooled at 30 K/ps", "note": "Over 6 of 6 sites, with a standard error of about 0.21.", "HSE06": -0.69, "DD-PBE0": -0.37, "HISS": -0.54, "HSE06, relaxed": -0.61}, {"member": "Sn:Zn = 1:1, in cells of 155 atoms, cooled at 30 K/ps", "note": "Over 11 of 12 sites, with a standard error of about 0.13.", "r²SCAN": -0.3, "HSE06": -0.1, "DD-PBE0": 0.23, "HISS": 0.09, "HSE06, relaxed": -0.05}, {"member": "Sn:Zn = 1:2, in cells of 154 atoms, cooled at 30 K/ps", "note": "Over 11 of 12 sites, with a standard error of about 0.09.", "r²SCAN": -0.28, "HSE06": -0.04, "DD-PBE0": 0.31, "HISS": 0.16, "HSE06, relaxed": 0.01}]}, {"quantity": "the mean over sites of the energy of filling the same site's vacancy from H₂, from charge +2 to +1, for each H and with electrons at the conduction edge, in eV", "methods_and_checks": ["Plane-wave PAW DFT, in periodic amorphous cells of 52 to 72 metal atoms that a learned potential quenched and r²SCAN relaxed. r²SCAN found the structures, and the hybrids are single points there. DD-PBE0 has 1/ε∞ of exact exchange, and HISS is a double range-separated hybrid. \"HSE06, relaxed\" is no single point, but has each structure converged again in HSE06. At each charge DFT relaxed starting structures about the site, and for a full shell that stayed there a learned potential proposed more. The lowest form at the site was taken, which needn't be the lowest in the cell. Where hops were searched, it then settled, step by step, into any lower minimum that it reaches with its electrons kept, either over less than 0.2 eV or, if that minimum is no hop away, by a way no higher than its lowest hop. Values are for the settled form unless they say otherwise. Only forms with the H on metal were searched, and a hydroxyl beside trapped electrons may lie lower, as one did by 1.1 eV in r²SCAN in a cell of amorphous SnO₂. Further electrons count as the defect's if a metal within 4.2 Å of the H has a good share of them, so their trap may be a new bond beside it. Some starts at −1 moved metals, an O or the H by 1 to 3 Å to make room for one, and how fast such a form arises is unknown. The learned potential followed up only the first round of those starts, and only where that gave a new or lower form. A formation energy has the Fermi level at the conduction edge, counts O from ½O₂ and H from ½H₂ at rest, and has Kumagai and Oba's correction for a charge's images. A level (q/q′) is the Fermi level at which those charges tie. Levels are counted from the same method's conduction edge in the perfect cell, with its atoms at rest, so a negative one is in the gap and a positive one in the band. A site that has no such form, as one that traps nothing, has no value. Two sites of a cell that give the same values, as where they lead to one form, count once. The methods share their sites, so they can agree on a difference that is only the sites' scatter, and the margin is only about one standard error of a difference. A random sample of defects was repeated, across some tens of amorphous oxides of In or Sn with various other cations. From each method's conduction edge, 136 levels lay on average 0.53 eV higher in r²SCAN than in the RPA with G₀W₀'s edge, and 0.38 higher in HSE06 (20 and 14% of G₀W₀'s gap). DD-PBE0's and HISS's differed from the RPA's by 2 and 4% of it (root mean squares), though their gaps are 19 and 23% wider. None of those was a one-electron level, or that of a hydroxyl's own search. Shallow forms may ionise in a larger cell. Nothing that this method gives for defects in this film has been checked against measurements. Against six measured amorphous oxides with Sn or Mg, HSE06's gaps were on average 31% too narrow, and HISS's and DD-PBE0's 12 and 15% off (root mean squares). What follows is of the same method in oxides of In, Ga and Zn alone. We found no measured thermodynamic level or formation energy of this defect in an amorphous film, so those and their trends with composition are unchecked. In crystalline ZnO, r²SCAN makes H on an O site a shallow donor, as is observed. Five of hydrogen's harmonic wavenumbers in crystalline ZnO and In₂O₃ were 5.3% from measured ones in r²SCAN (root mean square, with the stretches' anharmonicity taken out), which just misses our bar of 5%. This defect's two were 8% low and 5% high. HSE06's gap of amorphous InGaZnO₄ is 21% under measured ones, and DD-PBE0's and HISS's are 8 to 9% over."], "members": [{"member": "SnO₂, in cells of 156 atoms, cooled at 30 K/ps", "note": "Over 7 of 12 sites, with a standard error of about 0.22.", "r²SCAN": 0.34, "HSE06": 0.18, "DD-PBE0": -0.18, "HISS": -0.39, "HSE06, relaxed": 0.12}, {"member": "Sn:Zn = 2:1, in cells of 152 atoms, cooled at 30 K/ps", "note": "Over 5 of 6 sites, with a standard error of about 0.19.", "r²SCAN": -0.26, "HSE06": -0.38, "DD-PBE0": -0.74, "HISS": -0.83, "HSE06, relaxed": -0.44}, {"member": "Sn:Zn = 1:1, in cells of 155 atoms, cooled at 30 K/ps", "note": "Over 10 of 12 sites, with a standard error of about 0.11.", "r²SCAN": -0.24, "HSE06": -0.43, "DD-PBE0": -0.81, "HSE06, relaxed": -0.48}, {"member": "Sn:Zn = 1:2, in cells of 154 atoms, cooled at 30 K/ps", "note": "Over 10 of 12 sites, with a standard error of about 0.14.", "r²SCAN": -0.51, "HSE06": -0.72, "DD-PBE0": -1.12, "HISS": -1.18, "HSE06, relaxed": -0.77}]}, {"quantity": "the mean over sites of the barrier of the lowest hop found at charge +1 (from H on metal to a hydroxyl), in eV", "methods_and_checks": ["Plane-wave PAW DFT, in periodic amorphous cells of 52 to 72 metal atoms that a learned potential quenched and r²SCAN relaxed. r²SCAN found the structures, and the hybrids are single points there. DD-PBE0 has 1/ε∞ of exact exchange, and HISS is a double range-separated hybrid. \"HSE06, relaxed\" is no single point, but has each structure converged again in HSE06. At each charge DFT relaxed starting structures about the site, and for a full shell that stayed there a learned potential proposed more. The lowest form at the site was taken, which needn't be the lowest in the cell. Where hops were searched, it then settled, step by step, into any lower minimum that it reaches with its electrons kept, either over less than 0.2 eV or, if that minimum is no hop away, by a way no higher than its lowest hop. Values are for the settled form unless they say otherwise. Only forms with the H on metal were searched, and a hydroxyl beside trapped electrons may lie lower, as one did by 1.1 eV in r²SCAN in a cell of amorphous SnO₂. Further electrons count as the defect's if a metal within 4.2 Å of the H has a good share of them, so their trap may be a new bond beside it. Some starts at −1 moved metals, an O or the H by 1 to 3 Å to make room for one, and how fast such a form arises is unknown. The learned potential followed up only the first round of those starts, and only where that gave a new or lower form. A hop moves an O or H by over 1.5 Å to another site, or changes what an H is bonded to. It keeps any trapped electrons at every minimum and saddle on its way, and in r²SCAN has a barrier back of at least 0.15 eV. Its barrier is r²SCAN's highest saddle over the start, with no zero-point energy or correction for images. Where it has several, those within 0.1 eV of that one were tested too, and some lower ones, as where its prefactor is large. Its rate adds the waiting time over any of them that lengthens the wait by a quarter or more in some method. An untested one may still be the slowest. A rate is along that one way, and counts no time in any minimum but the start. A hop's end may fall further. A single hop may be undone, so these aren't the activation energies of diffusion. A hop is a site's lowest of its sort in r²SCAN, even where the defect would sooner ionise. A site has no value where none of that sort was converged, and may have none where its search suggests a lower one, so those that have one needn't be typical. Nor has it one in a method in which the hop is shallow, with a filled level at its start or a counted saddle over the conduction edge or within 0.3 eV of it. Two sites of a cell that give the same values, as where they lead to one form, count once. The methods share their sites, so they can agree on a difference that is only the sites' scatter, and the margin is only about one standard error of a difference. A random sample of defects was repeated, across some tens of amorphous oxides of In or Sn with various other cations. Against the RPA at the same structures, 227 barriers differed by 14% of their mean in r²SCAN, 8% in HSE06, 7% in DD-PBE0 and 18% in HISS (root mean squares). On average r²SCAN's were 7% lower, and HISS's 7% higher. The following tests are of the same methods in amorphous In–Ga–Zn oxides, and not in this film. Converged again in cells eight times as large, in r²SCAN at the lower cutoff, 61 barriers moved by 0.10 eV (root mean square; 12% of their mean), and most where the defect rearranges the film widely. Nine more had saddles whose filled level lay over r²SCAN's conduction edge or within 0.3 eV of it, and at least four of those ionised. Even with their electrons kept at the defect, the nine fell by 25% on average (17% in HSE06 at those structures), and two by over 75%. Nothing that this method gives for defects in this film has been checked against measurements. Against six measured amorphous oxides with Sn or Mg, HSE06's gaps were on average 31% too narrow, and HISS's and DD-PBE0's 12 and 15% off (root mean squares). What follows is of the same method in oxides of In, Ga and Zn alone. We found no measured barrier or rate that is known to be this defect's, so these values are unchecked. Models of films' anneals and transistors' drift that were built on like calculations have missed their tests against measurements."], "members": [{"member": "SnO₂, in cells of 156 atoms, cooled at 30 K/ps", "note": "Over 9 of 12 sites, with a standard error of about 0.14. In r²SCAN the defect would probably ionise first at 4 of them.", "r²SCAN": 0.77, "HSE06": 0.75, "DD-PBE0": 0.76, "HISS": 0.87, "HSE06, relaxed": 0.75}, {"member": "Sn:Zn = 2:1, in cells of 152 atoms, cooled at 30 K/ps", "note": "Over 6 of 6 sites, with a standard error of about 0.24. In r²SCAN the defect would probably ionise first at 1 of them.", "r²SCAN": 1.06, "HSE06": 1.09, "DD-PBE0": 1.11, "HISS": 1.27, "HSE06, relaxed": 1.08}, {"member": "Sn:Zn = 1:1, in cells of 155 atoms, cooled at 30 K/ps", "note": "Over 11 of 12 sites, with a standard error of about 0.11. In r²SCAN the defect would probably ionise first at 1 of them.", "r²SCAN": 0.9, "HSE06": 0.94, "DD-PBE0": 0.96, "HISS": 1.14, "HSE06, relaxed": 0.93}, {"member": "Sn:Zn = 1:2, in cells of 154 atoms, cooled at 30 K/ps", "note": "Over 12 of 12 sites, with a standard error of about 0.06.", "r²SCAN": 0.96, "HSE06": 1.0, "DD-PBE0": 1.03, "HISS": 1.22, "HSE06, relaxed": 1.01}], "agreement": {"margin": 0.34, "all methods": {"on_each_member's_sign": {"agree": 4, "disagree": 0}, "on_each_pair's_order": {"agree": 0, "disagree": 0, "too_close_to_tell": 6}}, "HSE06 against r²SCAN": {"on_each_member's_sign": {"agree": 4, "disagree": 0}, "on_each_pair's_order": {"agree": 0, "disagree": 0, "too_close_to_tell": 6}, "mean_difference": 0.0225, "mean_absolute_difference_as_percent_of_the_mean_size": 3.5, "mean_absolute_difference_in_changes_between_members_as_percent_of_their_mean_size": null}, "DD-PBE0 against r²SCAN": {"on_each_member's_sign": {"agree": 4, "disagree": 0}, "on_each_pair's_order": {"agree": 0, "disagree": 0, "too_close_to_tell": 6}, "mean_difference": 0.0425, "mean_absolute_difference_as_percent_of_the_mean_size": 5.1, "mean_absolute_difference_in_changes_between_members_as_percent_of_their_mean_size": null}, "HISS against r²SCAN": {"on_each_member's_sign": {"agree": 4, "disagree": 0}, "on_each_pair's_order": {"agree": 0, "disagree": 0, "too_close_to_tell": 6}, "mean_difference": 0.202, "mean_absolute_difference_as_percent_of_the_mean_size": 22.0, "mean_absolute_difference_in_changes_between_members_as_percent_of_their_mean_size": null}, "HSE06, relaxed against r²SCAN": {"on_each_member's_sign": {"agree": 4, "disagree": 0}, "on_each_pair's_order": {"agree": 0, "disagree": 0, "too_close_to_tell": 6}, "mean_difference": 0.02, "mean_absolute_difference_as_percent_of_the_mean_size": 3.3, "mean_absolute_difference_in_changes_between_members_as_percent_of_their_mean_size": null}}}, {"quantity": "the mean over sites of log10 of the rate per second of the lowest hop found at charge +1 (from H on metal to a hydroxyl), at 400 °C", "methods_and_checks": ["Plane-wave PAW DFT, in periodic amorphous cells of 52 to 72 metal atoms that a learned potential quenched and r²SCAN relaxed. r²SCAN found the structures, and the hybrids are single points there. DD-PBE0 has 1/ε∞ of exact exchange, and HISS is a double range-separated hybrid. \"HSE06, relaxed\" is no single point, but has each structure converged again in HSE06. At each charge DFT relaxed starting structures about the site, and for a full shell that stayed there a learned potential proposed more. The lowest form at the site was taken, which needn't be the lowest in the cell. Where hops were searched, it then settled, step by step, into any lower minimum that it reaches with its electrons kept, either over less than 0.2 eV or, if that minimum is no hop away, by a way no higher than its lowest hop. Values are for the settled form unless they say otherwise. Only forms with the H on metal were searched, and a hydroxyl beside trapped electrons may lie lower, as one did by 1.1 eV in r²SCAN in a cell of amorphous SnO₂. Further electrons count as the defect's if a metal within 4.2 Å of the H has a good share of them, so their trap may be a new bond beside it. Some starts at −1 moved metals, an O or the H by 1 to 3 Å to make room for one, and how fast such a form arises is unknown. The learned potential followed up only the first round of those starts, and only where that gave a new or lower form. A hop moves an O or H by over 1.5 Å to another site, or changes what an H is bonded to. It keeps any trapped electrons at every minimum and saddle on its way, and in r²SCAN has a barrier back of at least 0.15 eV. Its barrier is r²SCAN's highest saddle over the start, with no zero-point energy or correction for images. Where it has several, those within 0.1 eV of that one were tested too, and some lower ones, as where its prefactor is large. Its rate adds the waiting time over any of them that lengthens the wait by a quarter or more in some method. An untested one may still be the slowest. A rate is along that one way, and counts no time in any minimum but the start. A hop's end may fall further. A single hop may be undone, so these aren't the activation energies of diffusion. A hop is a site's lowest of its sort in r²SCAN, even where the defect would sooner ionise. A site has no value where none of that sort was converged, and may have none where its search suggests a lower one, so those that have one needn't be typical. Nor has it one in a method in which the hop is shallow, with a filled level at its start or a counted saddle over the conduction edge or within 0.3 eV of it. Rates are from harmonic transition-state theory with quantum modes and no thermal expansion, times Skodje and Truhlar's tunnelling factor for a parabolic barrier. A prefactor is one saddle's rate divided by exp(−barrier/kT), so it includes the zero-point energy, which the barrier leaves out. Every method's rate has r²SCAN's prefactor, in which any other mode within 15 cm⁻¹ of zero counts as 15. Two sites of a cell that give the same values, as where they lead to one form, count once. The methods share their sites, so they can agree on a difference that is only the sites' scatter, and the margin is only about one standard error of a difference. A random sample of defects was repeated, across some tens of amorphous oxides of In or Sn with various other cations. Against the RPA at the same structures, 227 barriers differed by 14% of their mean in r²SCAN, 8% in HSE06, 7% in DD-PBE0 and 18% in HISS (root mean squares). On average r²SCAN's were 7% lower, and HISS's 7% higher. The following tests are of the same methods in amorphous In–Ga–Zn oxides, and not in this film. Converged again in cells eight times as large, in r²SCAN at the lower cutoff, 61 barriers moved by 0.10 eV (root mean square; 12% of their mean), and most where the defect rearranges the film widely. Nine more had saddles whose filled level lay over r²SCAN's conduction edge or within 0.3 eV of it, and at least four of those ionised. Even with their electrons kept at the defect, the nine fell by 25% on average (17% in HSE06 at those structures), and two by over 75%. Nothing that this method gives for defects in this film has been checked against measurements. Against six measured amorphous oxides with Sn or Mg, HSE06's gaps were on average 31% too narrow, and HISS's and DD-PBE0's 12 and 15% off (root mean squares). What follows is of the same method in oxides of In, Ga and Zn alone. We found no measured barrier or rate that is known to be this defect's, so these values are unchecked. Models of films' anneals and transistors' drift that were built on like calculations have missed their tests against measurements."], "members": [{"member": "SnO₂, in cells of 156 atoms, cooled at 30 K/ps", "note": "Over 9 of 12 sites, with a standard error of about 0.82. In r²SCAN the defect would probably ionise first at 4 of them. At 1 of the 12 sites the hop is too fast for the theory in some method, and the mean takes its formula's rate all the same, up to kT/h.", "r²SCAN": 8.0, "HSE06": 8.1, "DD-PBE0": 8.0, "HISS": 7.2, "HSE06, relaxed": 8.1}, {"member": "Sn:Zn = 2:1, in cells of 152 atoms, cooled at 30 K/ps", "note": "Over 6 of 6 sites, with a standard error of about 1.57. In r²SCAN the defect would probably ionise first at 1 of them.", "r²SCAN": 6.0, "HSE06": 5.7, "DD-PBE0": 5.5, "HISS": 4.3, "HSE06, relaxed": 5.8}, {"member": "Sn:Zn = 1:1, in cells of 155 atoms, cooled at 30 K/ps", "note": "Over 11 of 12 sites, with a standard error of about 0.81. In r²SCAN the defect would probably ionise first at 1 of them.", "r²SCAN": 7.1, "HSE06": 6.9, "DD-PBE0": 6.7, "HISS": 5.3, "HSE06, relaxed": 6.9}, {"member": "Sn:Zn = 1:2, in cells of 154 atoms, cooled at 30 K/ps", "note": "Over 12 of 12 sites, with a standard error of about 0.44.", "r²SCAN": 6.7, "HSE06": 6.4, "DD-PBE0": 6.2, "HISS": 4.8, "HSE06, relaxed": 6.3}], "agreement": {"margin": 2.22, "all methods": {"on_each_member's_sign": {"agree": 4, "disagree": 0}, "on_each_pair's_order": {"agree": 0, "disagree": 0, "too_close_to_tell": 6}}, "HSE06 against r²SCAN": {"on_each_member's_sign": {"agree": 4, "disagree": 0}, "on_each_pair's_order": {"agree": 0, "disagree": 0, "too_close_to_tell": 6}, "mean_difference": -0.175, "mean_absolute_difference_as_percent_of_the_mean_size": 3.2, "mean_absolute_difference_in_changes_between_members_as_percent_of_their_mean_size": null}, "DD-PBE0 against r²SCAN": {"on_each_member's_sign": {"agree": 4, "disagree": 0}, "on_each_pair's_order": {"agree": 0, "disagree": 0, "too_close_to_tell": 6}, "mean_difference": -0.35, "mean_absolute_difference_as_percent_of_the_mean_size": 5.0, "mean_absolute_difference_in_changes_between_members_as_percent_of_their_mean_size": null}, "HISS against r²SCAN": {"on_each_member's_sign": {"agree": 4, "disagree": 0}, "on_each_pair's_order": {"agree": 0, "disagree": 0, "too_close_to_tell": 6}, "mean_difference": -1.55, "mean_absolute_difference_as_percent_of_the_mean_size": 22.3, "mean_absolute_difference_in_changes_between_members_as_percent_of_their_mean_size": null}, "HSE06, relaxed against r²SCAN": {"on_each_member's_sign": {"agree": 4, "disagree": 0}, "on_each_pair's_order": {"agree": 0, "disagree": 0, "too_close_to_tell": 6}, "mean_difference": -0.175, "mean_absolute_difference_as_percent_of_the_mean_size": 3.2, "mean_absolute_difference_in_changes_between_members_as_percent_of_their_mean_size": null}}}, {"quantity": "the mean over sites of the barrier of the lowest hop found at charge +1 (H moves among the metals), in eV", "methods_and_checks": ["Plane-wave PAW DFT, in periodic amorphous cells of 52 to 72 metal atoms that a learned potential quenched and r²SCAN relaxed. r²SCAN found the structures, and the hybrids are single points there. DD-PBE0 has 1/ε∞ of exact exchange, and HISS is a double range-separated hybrid. \"HSE06, relaxed\" is no single point, but has each structure converged again in HSE06. At each charge DFT relaxed starting structures about the site, and for a full shell that stayed there a learned potential proposed more. The lowest form at the site was taken, which needn't be the lowest in the cell. Where hops were searched, it then settled, step by step, into any lower minimum that it reaches with its electrons kept, either over less than 0.2 eV or, if that minimum is no hop away, by a way no higher than its lowest hop. Values are for the settled form unless they say otherwise. Only forms with the H on metal were searched, and a hydroxyl beside trapped electrons may lie lower, as one did by 1.1 eV in r²SCAN in a cell of amorphous SnO₂. Further electrons count as the defect's if a metal within 4.2 Å of the H has a good share of them, so their trap may be a new bond beside it. Some starts at −1 moved metals, an O or the H by 1 to 3 Å to make room for one, and how fast such a form arises is unknown. The learned potential followed up only the first round of those starts, and only where that gave a new or lower form. A hop moves an O or H by over 1.5 Å to another site, or changes what an H is bonded to. It keeps any trapped electrons at every minimum and saddle on its way, and in r²SCAN has a barrier back of at least 0.15 eV. Its barrier is r²SCAN's highest saddle over the start, with no zero-point energy or correction for images. Where it has several, those within 0.1 eV of that one were tested too, and some lower ones, as where its prefactor is large. Its rate adds the waiting time over any of them that lengthens the wait by a quarter or more in some method. An untested one may still be the slowest. A rate is along that one way, and counts no time in any minimum but the start. A hop's end may fall further. A single hop may be undone, so these aren't the activation energies of diffusion. A hop is a site's lowest of its sort in r²SCAN, even where the defect would sooner ionise. A site has no value where none of that sort was converged, and may have none where its search suggests a lower one, so those that have one needn't be typical. Nor has it one in a method in which the hop is shallow, with a filled level at its start or a counted saddle over the conduction edge or within 0.3 eV of it. Two sites of a cell that give the same values, as where they lead to one form, count once. The methods share their sites, so they can agree on a difference that is only the sites' scatter, and the margin is only about one standard error of a difference. A random sample of defects was repeated, across some tens of amorphous oxides of In or Sn with various other cations. Against the RPA at the same structures, 227 barriers differed by 14% of their mean in r²SCAN, 8% in HSE06, 7% in DD-PBE0 and 18% in HISS (root mean squares). On average r²SCAN's were 7% lower, and HISS's 7% higher. The following tests are of the same methods in amorphous In–Ga–Zn oxides, and not in this film. Converged again in cells eight times as large, in r²SCAN at the lower cutoff, 61 barriers moved by 0.10 eV (root mean square; 12% of their mean), and most where the defect rearranges the film widely. Nine more had saddles whose filled level lay over r²SCAN's conduction edge or within 0.3 eV of it, and at least four of those ionised. Even with their electrons kept at the defect, the nine fell by 25% on average (17% in HSE06 at those structures), and two by over 75%. Nothing that this method gives for defects in this film has been checked against measurements. Against six measured amorphous oxides with Sn or Mg, HSE06's gaps were on average 31% too narrow, and HISS's and DD-PBE0's 12 and 15% off (root mean squares). What follows is of the same method in oxides of In, Ga and Zn alone. We found no measured barrier or rate that is known to be this defect's, so these values are unchecked. Models of films' anneals and transistors' drift that were built on like calculations have missed their tests against measurements."], "members": [{"member": "SnO₂, in cells of 156 atoms, cooled at 30 K/ps", "note": "Over 6 of 12 sites, with a standard error of about 0.36. In r²SCAN the defect would probably ionise first at 2 of them.", "r²SCAN": 1.53, "HSE06": 1.58, "DD-PBE0": 1.59, "HISS": 1.74, "HSE06, relaxed": 1.57}, {"member": "Sn:Zn = 2:1, in cells of 152 atoms, cooled at 30 K/ps", "note": "Over 4 of 6 sites, with a standard error of about 0.19.", "r²SCAN": 1.85, "HSE06": 1.92, "DD-PBE0": 1.93, "HISS": 2.05, "HSE06, relaxed": 1.91}, {"member": "Sn:Zn = 1:1, in cells of 155 atoms, cooled at 30 K/ps", "note": "Over 4 of 12 sites, with a standard error of about 0.24.", "r²SCAN": 1.08, "HSE06": 1.16, "HISS": 1.33, "HSE06, relaxed": 1.16}, {"member": "Sn:Zn = 1:2, in cells of 154 atoms, cooled at 30 K/ps", "note": "Over 7 of 12 sites, with a standard error of about 0.23.", "r²SCAN": 1.72, "HSE06": 1.77, "DD-PBE0": 1.78, "HISS": 1.88, "HSE06, relaxed": 1.77}]}, {"quantity": "the mean over sites of log10 of the rate per second of the lowest hop found at charge +1 (H moves among the metals), at 400 °C", "methods_and_checks": ["Plane-wave PAW DFT, in periodic amorphous cells of 52 to 72 metal atoms that a learned potential quenched and r²SCAN relaxed. r²SCAN found the structures, and the hybrids are single points there. DD-PBE0 has 1/ε∞ of exact exchange, and HISS is a double range-separated hybrid. \"HSE06, relaxed\" is no single point, but has each structure converged again in HSE06. At each charge DFT relaxed starting structures about the site, and for a full shell that stayed there a learned potential proposed more. The lowest form at the site was taken, which needn't be the lowest in the cell. Where hops were searched, it then settled, step by step, into any lower minimum that it reaches with its electrons kept, either over less than 0.2 eV or, if that minimum is no hop away, by a way no higher than its lowest hop. Values are for the settled form unless they say otherwise. Only forms with the H on metal were searched, and a hydroxyl beside trapped electrons may lie lower, as one did by 1.1 eV in r²SCAN in a cell of amorphous SnO₂. Further electrons count as the defect's if a metal within 4.2 Å of the H has a good share of them, so their trap may be a new bond beside it. Some starts at −1 moved metals, an O or the H by 1 to 3 Å to make room for one, and how fast such a form arises is unknown. The learned potential followed up only the first round of those starts, and only where that gave a new or lower form. A hop moves an O or H by over 1.5 Å to another site, or changes what an H is bonded to. It keeps any trapped electrons at every minimum and saddle on its way, and in r²SCAN has a barrier back of at least 0.15 eV. Its barrier is r²SCAN's highest saddle over the start, with no zero-point energy or correction for images. Where it has several, those within 0.1 eV of that one were tested too, and some lower ones, as where its prefactor is large. Its rate adds the waiting time over any of them that lengthens the wait by a quarter or more in some method. An untested one may still be the slowest. A rate is along that one way, and counts no time in any minimum but the start. A hop's end may fall further. A single hop may be undone, so these aren't the activation energies of diffusion. A hop is a site's lowest of its sort in r²SCAN, even where the defect would sooner ionise. A site has no value where none of that sort was converged, and may have none where its search suggests a lower one, so those that have one needn't be typical. Nor has it one in a method in which the hop is shallow, with a filled level at its start or a counted saddle over the conduction edge or within 0.3 eV of it. Rates are from harmonic transition-state theory with quantum modes and no thermal expansion, times Skodje and Truhlar's tunnelling factor for a parabolic barrier. A prefactor is one saddle's rate divided by exp(−barrier/kT), so it includes the zero-point energy, which the barrier leaves out. Every method's rate has r²SCAN's prefactor, in which any other mode within 15 cm⁻¹ of zero counts as 15. Two sites of a cell that give the same values, as where they lead to one form, count once. The methods share their sites, so they can agree on a difference that is only the sites' scatter, and the margin is only about one standard error of a difference. A random sample of defects was repeated, across some tens of amorphous oxides of In or Sn with various other cations. Against the RPA at the same structures, 227 barriers differed by 14% of their mean in r²SCAN, 8% in HSE06, 7% in DD-PBE0 and 18% in HISS (root mean squares). On average r²SCAN's were 7% lower, and HISS's 7% higher. The following tests are of the same methods in amorphous In–Ga–Zn oxides, and not in this film. Converged again in cells eight times as large, in r²SCAN at the lower cutoff, 61 barriers moved by 0.10 eV (root mean square; 12% of their mean), and most where the defect rearranges the film widely. Nine more had saddles whose filled level lay over r²SCAN's conduction edge or within 0.3 eV of it, and at least four of those ionised. Even with their electrons kept at the defect, the nine fell by 25% on average (17% in HSE06 at those structures), and two by over 75%. Nothing that this method gives for defects in this film has been checked against measurements. Against six measured amorphous oxides with Sn or Mg, HSE06's gaps were on average 31% too narrow, and HISS's and DD-PBE0's 12 and 15% off (root mean squares). What follows is of the same method in oxides of In, Ga and Zn alone. We found no measured barrier or rate that is known to be this defect's, so these values are unchecked. Models of films' anneals and transistors' drift that were built on like calculations have missed their tests against measurements."], "members": [{"member": "SnO₂, in cells of 156 atoms, cooled at 30 K/ps", "note": "Over 6 of 12 sites, with a standard error of about 2.74. In r²SCAN the defect would probably ionise first at 2 of them.", "r²SCAN": 2.1, "HSE06": 1.8, "DD-PBE0": 1.7, "HISS": 0.5, "HSE06, relaxed": 1.8}, {"member": "Sn:Zn = 2:1, in cells of 152 atoms, cooled at 30 K/ps", "note": "Over 4 of 6 sites, with a standard error of about 1.45.", "r²SCAN": -1.1, "HSE06": -1.6, "DD-PBE0": -1.7, "HISS": -2.6, "HSE06, relaxed": -1.5}, {"member": "Sn:Zn = 1:1, in cells of 155 atoms, cooled at 30 K/ps", "note": "Over 4 of 12 sites, with a standard error of about 1.51.", "r²SCAN": 5.1, "HSE06": 4.6, "HISS": 3.4, "HSE06, relaxed": 4.6}, {"member": "Sn:Zn = 1:2, in cells of 154 atoms, cooled at 30 K/ps", "note": "Over 7 of 12 sites, with a standard error of about 1.66.", "r²SCAN": 0.5, "HSE06": 0.2, "DD-PBE0": 0.1, "HISS": -0.7, "HSE06, relaxed": 0.2}]}]}